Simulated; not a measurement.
{"formula": "C4H10N4O2", "space_group": "P2_1/c", "property": "band gap", "method": {"name": "HSE06, without phonons or spin–orbit coupling, but for the values that name the coupling", "program": "dft", "known_error": "In our tests on crystals of molecules or rare-gas atoms, HSE06's gap was 2 to 4.6 eV narrower than our G₀W₀'s and 3.8 narrower than one measured band gap, though 0.3 above one edge of absorption."}, "notes": ["HSE06's band edges were sought on its k-mesh, at points where the ground state's bands lie at or near their edges, and where its own levels pointed to a narrower gap. So a place that symmetry doesn't fix is usually taken from those bands, and is only rough.", "Coordinates of k are in the reciprocal axes of the conventional cell."], "caution": "The crystal's structure or ground state is in some doubt; see the notes after the results.", "structure": {"cell": {"a": 4.763, "b": 5.114, "c": 13.035, "beta": 102.75}, "sites": [["C", "4e", 0.0014, 0.0476, 0.0552], ["C", "4e", 0.1893, 0.1074, 0.8908], ["H", "4e", 0.0664, 0.7527, 0.4462], ["H", "4e", 0.1152, 0.6397, 0.2663], ["H", "4e", 0.2206, 0.0388, 0.1036], ["H", "4e", 0.3614, 0.1008, 0.7609], ["H", "4e", 0.3983, 0.055, 0.5661], ["O", "4e", 0.5029, 0.071, 0.3797], ["N", "4e", 0.1919, 0.0407, 0.7898], ["N", "4e", 0.3306, 0.1991, 0.4402]], "relaxed_in": "r²SCAN+rVV10", "starting_structure": "a measured one from the Crystallography Open Database"}, "values": {"band_gap_eV": 5.76, "gap_type": "indirect", "valence_top_at": "near k = (0.17, 0, −0.09)", "conduction_bottom_at": "zone-boundary point k = (0, 0.5, 0.5)", "least_direct_gap_eV": 5.88, "least_direct_gap_at": "near k = (0.27, 0, −0.42)", "band_gap_with_spin_orbit_eV": 5.76}, "ground_state": {"method": "r²SCAN+rVV10", "program": "dft", "energy_above_hull_meV_per_atom": 267, "band_gap_eV": 4.66, "magnetic_order": "none"}, "notes_on_the_results": {"notes": ["Spin–orbit coupling doesn't change the gap in r²SCAN on this structure, and so is taken not to change HSE06's.", "The remaining notes are on the crystal's structure and ground state.", "Its volume ends 5% smaller than in the measured structure from which it began. The calculation leaves out thermal and zero-point expansion.", "Another structure of this formula, a measured one (COD 4503129) in space group P-1, made of separate CH₄ON₂ and C₃H₆ON₂ groups, lies 200 meV per atom below the crystal."]}, "run_times": {"this_property": ["HSE06 single point with band energies (40 atoms, 16 k-points, bands at 7 k-points): 21 s on 16 vCPUs (Intel Xeon).", "r²SCAN single point (40 atoms, 40 k-points): 12 s on 4 vCPUs (Intel Xeon).", "r²SCAN single point (40 atoms, 120 k-points): 10 s on 16 vCPUs (Intel Xeon).", "r²SCAN single point with band energies, 3 runs (40 atoms, 40 k-points): from 4 s (bands at 30 k-points) to 9 s (bands at 41 k-points) on 16 vCPUs, summing to 18 s.", "r²SCAN+SOC single point with band energies (40 atoms, 40 k-points, with a search for the band edges over many further k-points): 16 s on 16 vCPUs (Intel Xeon).", "Together these used 18 vCPU-minutes.", "Of these, the runs added for a study of the band edges with spin–orbit coupling (methods run: r²SCAN, r²SCAN+SOC) used 13 vCPU-minutes.", "A calculation may also rest on runs that weren't added for it."]}}